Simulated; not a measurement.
{"formula": "MnMoTeO6", "space_group": "P2_12_12", "property": "refractive index and optical absorption", "method": {"name": "r²SCAN+U+rVV10 by independent particles, moved to HSE06's gap, without excitons, local fields, phonons or spin–orbit coupling", "program": "dft", "known_error": "We have no test on magnets, and in our tests on 54 other crystals with direct gaps over 1.2 eV, it missed the refractive index measured below the gap by 3% on average."}, "notes": ["In a magnet one shift for all transitions is crude, and those within an ion's own shell, which colour many such crystals, are missing. Local fields would lower the index and the absorption most for light polarised perpendicular to its layers. In our tests on four layered semiconductors, that index less the one within the layers was 0.2 to 0.6 too high, so a large birefringence may be half the real one, and a small one many times too small or of the wrong sign. If p, d or f levels of Te form a band edge, spin–orbit coupling mixes them, which can brighten a weak or forbidden transition, though not one that parity forbids.", "The onsets share the error of HSE06's gap. In our tests on 44 magnetic insulators of 3d metals, HSE06 missed the measured gap, mostly an edge of absorption, by 0.7 eV on average, and was usually too wide.", "Coordinates of k are in the reciprocal axes of the conventional cell.", "The remaining notes are on the crystal's structure and ground state.", "In our tests on oxides, the gap in r²SCAN with a U missed measured ones by 0.5 eV on average, and was about as often too wide as too narrow.", "r²SCAN+U+rVV10 can choose the wrong magnetic order, or give one to a crystal that really has none."], "structure": {"cell": {"a": 5.109, "b": 5.279, "c": 8.883}, "sites": [["Mn", "2a", 0, 0, 0.0224], ["Mo", "2b", 0, 0.5, 0.6864], ["Te", "2b", 0, 0.5, 0.2538], ["O", "4c", 0.1612, 0.2941, 0.5699], ["O", "4c", 0.2138, 0.6765, 0.1144], ["O", "4c", 0.25, 0.1867, 0.2092]], "relaxed_in": "r²SCAN+U+rVV10 (U = 1.7 eV on Mn and 2.7 eV on Mo)", "starting_structure": "a calculated one from the Materials Project"}, "values": {"refractive_index_at_long_wavelengths": 2.18, "electronic_permittivity": 4.76, "refractive_index_at_589_nm": 2.27, "refractive_index_at_589_nm_by_polarisation": {"along a": 2.3, "along b": 2.34, "along c": 2.14}, "birefringence_at_long_wavelengths": 0.172, "birefringence_at_589_nm": 0.2, "abbe_number": 18, "onset_of_direct_absorption_at_1_per_μm_eV": 3.36, "onset_above_band_gap_eV": 0.11, "onset_of_direct_absorption_at_10_per_μm_eV": 4.38, "direct_absorption_at_589_nm_per_μm": 0, "efficiency_of_an_ideal_solar_cell_0.5_μm_thick_by_direct_absorption_percent": 1.9}, "ground_state": {"method": "r²SCAN+U+rVV10", "program": "dft", "energy_above_hull_meV_per_atom": 22, "magnetic_order": "antiferromagnetic"}, "notes_on_the_results": {"notes": ["Every transition is moved up by 0.88 eV, which makes the least direct gap 3.34 eV, as in HSE06. The band gap in HSE06 is 3.25 eV, and without phonons nothing is absorbed between the two.", "The transition across r²SCAN+U+rVV10's least direct gap, at a point near k = (0.46, 0.03, 0.44), is weak: its Kane energy 2|p|²/m is 0.13 eV, as a mean over polarisations (0.13 along a, 0.09 along b and 0.17 along c). The first transition at that point whose mean Kane energy is 1 eV or more lies 1.07 eV higher.", "The polarisations' onsets lie close together: their spread, from where one reaches 1 per μm to where all do, is 0.01 eV.", "Up to 10 eV, the mean ε₂, smoothed, has peaks of 4.6 at 4.8 eV, 5.2 at 6.7 eV and 6.3 at 8.4 eV."]}, "run_times": {"this_property": ["HSE06 single point with band energies (18 atoms, 32 k-points, bands at 3 k-points, spin-polarised): 2.1 min on 16 vCPUs (AMD EPYC).", "r²SCAN+U+rVV10 single point with independent-particle optics, 2 runs (18 atoms, 150 k-points, spin-polarised): 84 s (1 k-point for the optics, 46 empty bands) and 14 min (73 empty bands) on 16 vCPUs (AMD EPYC).", "Together these used 4.6 vCPU-hours."]}}